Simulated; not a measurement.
{"material": "amorphous Ga₀.₈Mg₀.₂O₁.₄ on GaN", "family": "amorphous insulators on GaN and silicon carbide", "design": {"channel": "GaN", "host": "Ga", "guest": "Mg", "share": 0.2, "nitrogen": 0}, "what": "one cell of amorphous Ga₀.₈Mg₀.₂O₁.₄", "formula": "Ga40Mg10O70", "method": "Quenched from the melt with the learned potential PET-MAD, which also gave the vibrations, and relaxed with its cell in r²SCAN (our DFT code). The gap with vibrations is from one snapshot, so its difference from the gap at rest is noisy. A gap is at Γ. It passes over one filled level for every 20 anions, and up to as many empty ones that are spread over fewer than ten atoms. The optical permittivity is from r²SCAN in VASP.", "check_against_measurements": {"summary": "Barriers for holes were compared with 18 photoemission values from three groups, mostly of simple oxides on GaN. A change of insulator within one group's values was 0.63 eV off, against 1.03 eV for predicting no change, but among the metal oxides alone it was hardly better than predicting no change. Barriers for electrons failed the same check (1.6 eV off, no better than no change), and oxynitrides, the interface's own dipole and the other properties are unchecked.", "properties": {"barrier for holes": {"bar": "missed, with an error in a change of 0.63 eV, where 0.5 was allowed and predicting no change gives 1.03", "least_change_taken_as_resolved": "0.65 eV"}}, "failed": {"barrier for electrons": "an error in a change of 1.63 eV, against a bar of 0.50 and 1.60 for predicting no change"}}, "known_limit": "Against 12 measured cases on GaN and SiC, ten of this method's conduction edges were within about 0.8 eV, as often high as low. MgO's was about 3 eV too low, and that of an oxide of Al and Ti 1.5 eV too high. So a change in the barrier for electrons between insulators was no better than predicting none.", "caveats": ["By our own rule, a cell is partly crystallised if its cations' strongest Bragg peak is over half a perfect crystal's. Glassy ones have 0.15 to 0.4 of it, and some lie between.", "The hybrid's gaps of these glasses can miss those of real films by about 2 eV either way. Silica's is 9.9 eV against a measured 8.9 (Afanas'ev and Stesmans, 2000), and MgO's barriers on GaN are 2.3 eV for holes and 0.1 for electrons, against a measured 1.2 and 2.8 (Supardan and colleagues, 2019)."], "quench_ps": 14.4, "partly_crystallised": false, "density_g_cm3": 4.807, "optical_permittivity_zz": 3.402, "gap_ev": {"r2scan": 2.722, "hse06": 3.857, "dielectric_dependent_pbe0": 5.031, "dielectric_dependent_pbe0_with_vibrations": 4.73}, "cations": {"Ga": {"anions_around": 4.375, "median_bond_angstrom": 1.872}, "Mg": {"anions_around": 5.1, "median_bond_angstrom": 2.047}}, "largest_force_left_ev_angstrom": 0.019, "structure_from_learned_potential": {"lattice_angstrom": [[11.315, 0.0, 0.0], [0.0, 11.315, 0.0], [0.0, 0.0, 11.315]], "sites_fractional": [["Ga", 0.2126, 0.7327, 0.4881], ["O", 0.895, 0.6568, 0.8165], ["Ga", 0.8431, 0.0267, 0.3722], ["O", 0.6729, 0.3552, 0.5059], ["O", 0.0747, 0.0447, 0.1068], ["O", 0.224, 0.8482, 0.8975], ["O", 0.6596, 0.5912, 0.6924], ["Ga", 0.845, 0.6656, 0.15], ["O", 0.9099, 0.1792, 0.9299], ["Ga", 0.5764, 0.1337, 0.3119], ["O", 0.0575, 0.4978, 0.3168], ["Mg", 0.4001, 0.6248, 0.3677], ["O", 0.4841, 0.4268, 0.6071], ["O", 0.6865, 0.6371, 0.1714], ["Ga", 0.6482, 0.9491, 0.891], ["O", 0.5647, 0.1981, 0.6838], ["O", 0.2662, 0.437, 0.6717], ["O", 0.9525, 0.1339, 0.6737], ["O", 0.5055, 0.0262, 0.8784], ["O", 0.1552, 0.3567, 0.4681], ["O", 0.5165, 0.0526, 0.4363], ["O", 0.9565, 0.9208, 0.8604], ["O", 0.3451, 0.2118, 0.7639], ["O", 0.0602, 0.8394, 0.2528], ["O", 0.6082, 0.8486, 0.0374], ["Ga", 0.8994, 0.067, 0.8091], ["Ga", 0.0708, 0.5047, 0.029], ["O", 0.7981, 0.4353, 0.303], ["Ga", 0.2841, 0.7041, 0.8497], ["Ga", 0.6306, 0.5069, 0.5568], ["Ga", 0.5374, 0.274, 0.5412], ["Mg", 0.8041, 0.2974, 0.4041], ["Ga", 0.0829, 0.9788, 0.541], ["O", 0.0932, 0.298, 0.7579], ["Mg", 0.0415, 0.2883, 0.9237], ["O", 0.9384, 0.3258, 0.5063], ["Ga", 0.2141, 0.8962, 0.2855], ["Ga", 0.0718, 0.6642, 0.2761], ["O", 0.3903, 0.9686, 0.6427], ["O", 0.232, 0.7036, 0.3204], ["O", 0.7526, 0.0148, 0.0041], ["Ga", 0.8637, 0.7909, 0.8961], ["Ga", 0.4514, 0.0848, 0.7375], ["O", 0.275, 0.8677, 0.1348], ["Ga", 0.8253, 0.7383, 0.4394], ["O", 0.8041, 0.3466, 0.7517], ["O", 0.3335, 0.1291, 0.065], ["O", 0.1566, 0.0671, 0.8454], ["Ga", 0.7725, 0.1749, 0.0175], ["O", 0.9407, 0.2443, 0.277], ["Ga", 0.1936, 0.4086, 0.2926], ["O", 0.737, 0.0645, 0.7823], ["O", 0.2005, 0.4382, 0.9341], ["O", 0.6133, 0.8639, 0.2704], ["Ga", 0.1864, 0.1685, 0.7222], ["Ga", 0.1141, 0.9149, 0.803], ["Ga", 0.6834, 0.5426, 0.3065], ["Ga", 0.6851, 0.9552, 0.1486], ["Ga", 0.9716, 0.92, 0.1453], ["Ga", 0.4453, 0.4082, 0.2426], ["O", 0.3248, 0.4668, 0.3796], ["O", 0.7687, 0.3176, 0.0951], ["Ga", 0.1317, 0.4724, 0.7709], ["Ga", 0.3517, 0.4675, 0.0041], ["Ga", 0.3215, 0.1589, 0.2214], ["O", 0.9863, 0.4542, 0.8905], ["O", 0.1827, 0.2407, 0.2685], ["O", 0.1567, 0.6379, 0.7748], ["O", 0.8904, 0.7946, 0.0594], ["O", 0.7297, 0.1454, 0.375], ["O", 0.6329, 0.2423, 0.932], ["O", 0.5073, 0.4196, 0.0879], ["O", 0.1792, 0.1121, 0.5688], ["O", 0.2911, 0.0369, 0.3192], ["O", 0.1969, 0.8911, 0.4565], ["O", 0.4308, 0.7167, 0.7746], ["O", 0.3834, 0.2387, 0.512], ["O", 0.5958, 0.8243, 0.5939], ["Mg", 0.4969, 0.1367, 0.0157], ["Ga", 0.7167, 0.7455, 0.6702], ["O", 0.7172, 0.8166, 0.8222], ["Mg", 0.5504, 0.5905, 0.8292], ["Ga", 0.0546, 0.1912, 0.1745], ["Ga", 0.2873, 0.7063, 0.1269], ["O", 0.4315, 0.6774, 0.2055], ["O", 0.8398, 0.9859, 0.213], ["Mg", 0.6102, 0.9081, 0.4416], ["Mg", 0.0626, 0.2129, 0.4347], ["O", 0.1344, 0.6298, 0.1187], ["O", 0.2993, 0.4315, 0.1616], ["O", 0.7825, 0.8945, 0.4418], ["O", 0.859, 0.7292, 0.5958], ["O", 0.3453, 0.6351, 0.9875], ["O", 0.5989, 0.0974, 0.1548], ["O", 0.4526, 0.448, 0.8687], ["O", 0.6962, 0.6241, 0.4489], ["O", 0.9931, 0.0517, 0.4264], ["Ga", 0.6455, 0.3945, 0.0108], ["Ga", 0.0395, 0.4734, 0.4937], ["O", 0.0783, 0.8631, 0.6555], ["O", 0.9179, 0.5313, 0.1022], ["Mg", 0.3433, 0.0602, 0.4868], ["O", 0.455, 0.2464, 0.2738], ["Ga", 0.4411, 0.8082, 0.6403], ["O", 0.6967, 0.5157, 0.9187], ["Ga", 0.3076, 0.3845, 0.5203], ["Ga", 0.8968, 0.3846, 0.184], ["Ga", 0.9457, 0.3032, 0.6681], ["Ga", 0.696, 0.223, 0.776], ["O", 0.9995, 0.4837, 0.6579], ["O", 0.0402, 0.3364, 0.0916], ["O", 0.5345, 0.4999, 0.3427], ["O", 0.9013, 0.6839, 0.305], ["O", 0.0828, 0.6413, 0.5086], ["Ga", 0.8388, 0.502, 0.8361], ["Mg", 0.0093, 0.6785, 0.6719], ["O", 0.3714, 0.7165, 0.5202], ["Ga", 0.3958, 0.3705, 0.7433], ["Ga", 0.563, 0.753, 0.1608], ["Mg", 0.2346, 0.9926, 0.0118]]}, "structure_after_r2scan": {"lattice_angstrom": [[11.412, -0.111, -0.055], [-0.111, 10.814, -0.154], [-0.055, -0.154, 11.626]], "sites_fractional": [["Ga", 0.2062, 0.7434, 0.4927], ["O", 0.8942, 0.6533, 0.8102], ["Ga", 0.849, 0.0215, 0.3611], ["O", 0.6583, 0.3417, 0.5014], ["O", 0.0742, 0.0435, 0.0959], ["O", 0.2276, 0.8586, 0.8969], ["O", 0.6577, 0.5861, 0.6918], ["Ga", 0.8424, 0.6652, 0.1562], ["O", 0.9057, 0.1809, 0.9073], ["Ga", 0.582, 0.1307, 0.3029], ["O", 0.0614, 0.495, 0.3159], ["Mg", 0.3942, 0.6335, 0.3663], ["O", 0.4724, 0.4389, 0.6006], ["O", 0.6851, 0.6425, 0.1815], ["Ga", 0.6403, 0.9428, 0.8955], ["O", 0.5586, 0.2028, 0.6853], ["O", 0.2643, 0.4298, 0.677], ["O", 0.9452, 0.1139, 0.659], ["O", 0.5024, 0.0268, 0.8837], ["O", 0.1581, 0.3611, 0.4702], ["O", 0.5341, 0.0765, 0.4473], ["O", 0.9522, 0.9163, 0.8585], ["O", 0.3491, 0.2161, 0.7755], ["O", 0.0578, 0.8412, 0.2499], ["O", 0.6054, 0.8432, 0.042], ["Ga", 0.8901, 0.0566, 0.7944], ["Ga", 0.0714, 0.4964, 0.0301], ["O", 0.7932, 0.4285, 0.301], ["Ga", 0.2901, 0.7092, 0.8497], ["Ga", 0.6219, 0.4982, 0.5585], ["Ga", 0.5335, 0.2334, 0.5276], ["Mg", 0.7978, 0.299, 0.4097], ["Ga", 0.0621, 0.9921, 0.5567], ["O", 0.0854, 0.2947, 0.7538], ["Mg", 0.0554, 0.2686, 0.9186], ["O", 0.9372, 0.3243, 0.5034], ["Ga", 0.2128, 0.8922, 0.2916], ["Ga", 0.0699, 0.6625, 0.2719], ["O", 0.3908, 0.9705, 0.6431], ["O", 0.2266, 0.711, 0.3288], ["O", 0.7531, 0.0116, 0.9998], ["Ga", 0.8569, 0.7845, 0.8983], ["Ga", 0.451, 0.0856, 0.746], ["O", 0.2663, 0.8718, 0.138], ["Ga", 0.8318, 0.7334, 0.4469], ["O", 0.8061, 0.3438, 0.7415], ["O", 0.3363, 0.134, 0.0743], ["O", 0.149, 0.0848, 0.8526], ["Ga", 0.7793, 0.178, 0.0008], ["O", 0.9492, 0.2421, 0.2731], ["Ga", 0.2013, 0.4128, 0.2953], ["O", 0.7281, 0.0538, 0.7769], ["O", 0.2025, 0.4265, 0.934], ["O", 0.6055, 0.8867, 0.2728], ["Ga", 0.196, 0.1768, 0.7263], ["Ga", 0.1114, 0.9215, 0.8102], ["Ga", 0.6845, 0.5434, 0.3118], ["Ga", 0.6874, 0.9614, 0.1432], ["Ga", 0.9742, 0.9162, 0.1382], ["Ga", 0.4489, 0.4093, 0.2338], ["O", 0.3283, 0.4679, 0.3829], ["O", 0.773, 0.3183, 0.0901], ["Ga", 0.132, 0.4701, 0.7729], ["Ga", 0.3528, 0.4614, 0.9988], ["Ga", 0.3287, 0.1529, 0.229], ["O", 0.9902, 0.4516, 0.893], ["O", 0.1886, 0.2361, 0.2706], ["O", 0.1593, 0.6414, 0.7788], ["O", 0.8913, 0.7861, 0.0554], ["O", 0.7359, 0.1406, 0.3583], ["O", 0.6397, 0.2436, 0.9234], ["O", 0.5065, 0.3953, 0.0795], ["O", 0.1741, 0.1186, 0.5794], ["O", 0.3109, 0.0267, 0.3261], ["O", 0.1841, 0.9059, 0.4631], ["O", 0.4345, 0.7229, 0.776], ["O", 0.3739, 0.232, 0.5203], ["O", 0.5973, 0.8265, 0.5936], ["Mg", 0.4955, 0.1534, 0.0175], ["Ga", 0.7165, 0.7449, 0.6693], ["O", 0.7069, 0.8027, 0.828], ["Mg", 0.5625, 0.6024, 0.8328], ["Ga", 0.0629, 0.192, 0.1724], ["Ga", 0.2871, 0.707, 0.1202], ["O", 0.4241, 0.6841, 0.2069], ["O", 0.8419, 0.9765, 0.2062], ["Mg", 0.6182, 0.9177, 0.4478], ["Mg", 0.0605, 0.2185, 0.4224], ["O", 0.1372, 0.6264, 0.1207], ["O", 0.3044, 0.4362, 0.1612], ["O", 0.7848, 0.8926, 0.4376], ["O", 0.8599, 0.7394, 0.6014], ["O", 0.3457, 0.6376, 0.985], ["O", 0.5978, 0.1042, 0.1477], ["O", 0.458, 0.4557, 0.8679], ["O", 0.7026, 0.6151, 0.4574], ["O", 0.9926, 0.0516, 0.4247], ["Ga", 0.6498, 0.3976, 0.0096], ["Ga", 0.0433, 0.4754, 0.4987], ["O", 0.0797, 0.868, 0.6633], ["O", 0.9215, 0.5294, 0.11], ["Mg", 0.32, 0.0536, 0.4976], ["O", 0.4595, 0.2473, 0.2829], ["Ga", 0.4437, 0.8066, 0.6403], ["O", 0.7052, 0.5201, 0.9204], ["Ga", 0.313, 0.3892, 0.5236], ["Ga", 0.8971, 0.3806, 0.1878], ["Ga", 0.947, 0.2978, 0.661], ["Ga", 0.6935, 0.221, 0.7702], ["O", 0.0026, 0.4835, 0.6588], ["O", 0.0416, 0.3284, 0.0841], ["O", 0.5322, 0.5117, 0.3315], ["O", 0.9004, 0.682, 0.309], ["O", 0.0763, 0.6474, 0.5134], ["Ga", 0.844, 0.4939, 0.8364], ["Mg", 0.009, 0.6818, 0.6765], ["O", 0.3646, 0.7222, 0.5207], ["Ga", 0.4043, 0.379, 0.7378], ["Ga", 0.5593, 0.7588, 0.1698], ["Mg", 0.2357, 0.9951, 0.0176]]}, "run_times": ["r²SCAN and HSE06 on the channel's crystal in our DFT code (4 atoms): 11 s on 16 vCPUs (Intel Xeon).", "melt, quench and vibrations of the glass with PET-MAD, 6 runs (120 atoms): 1,311 to 3,586 s each on 4 vCPUs (AMD EPYC, Intel Xeon).", "r²SCAN relaxation of the glass in our DFT code, 6 runs (120 atoms): 123 to 498 s each on 16 vCPUs (AMD EPYC, Intel Xeon).", "levels of the glass in our DFT code, once with HSE06 and twice with dielectric-dependent PBE0, 6 runs (120 atoms): 364 to 600 s each on 16 vCPUs (AMD EPYC).", "melt and quench of the insulator on the channel with PET-MAD, 10 runs (309 atoms): 1,534 to 2,349 s each on 16 vCPUs (AMD EPYC).", "r²SCAN relaxation of the stack in our DFT code, 10 runs (399 atoms): 363 to 916 s each on 16 vCPUs (Intel Xeon)."]}